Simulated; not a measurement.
{"formula": "SrY(BO3)2", "space_group": "R-3", "property": "magnetic moments under pressure", "method": {"name": "r²SCAN, from cells of slightly less and more volume with the shape and atoms relaxed, at 0 K", "program": "dft", "known_error": "In our tests of r²SCAN on three strongly magnetic metals, the net moment's fall with pressure was within 12% of the measured one in two of them, but three times too small in YFe₂, and in 29 crystals whose d ln m/d ln V was 1 or more, another meta-GGA found no magnetic order in half, and typically differed by a factor of two in the rest."}, "notes": ["The remaining notes are on the crystal's structure and ground state.", "r²SCAN can give a metal moments that are too large, or that the real one lacks, and can choose the wrong order."], "caution": "The crystal's structure or ground state is in some doubt; see the notes after the results.", "values": {"log_moment_slope_with_log_volume": 0.11, "hydrostatic_bulk_modulus_GPa": 86.2}, "structure": {"cell": {"a": 5.124, "c": 17.568}, "sites": [["Sr", "3a", 0, 0, 0], ["Y", "3b", 0, 0, 0.5], ["B", "6c", 0, 0, 0.244], ["O", "18f", 0.0295, 0.2804, 0.2445]], "relaxed_in": "r²SCAN", "starting_structure": "a calculated one from the Alexandria database"}, "ground_state": {"method": "r²SCAN", "program": "dft", "energy_above_hull_meV_per_atom": 117, "magnetic_order": "ferromagnetic", "kind_of_order_is_decided_in_this_method": false}, "notes_on_the_results": {"notes": ["With 2% less and more volume (steps of 0.02 in ln V), and the shape and atoms relaxed, in the same magnetic order, the pressure changes by +1.80 and −1.65 GPa, which is a bulk modulus of 86.2 GPa. Each 1% of volume changes a by 0.16% and c by 0.68%.", "The integral of the spin density's size, which is 0.12 μB per atom, changes by −0.22% when squeezed and by +0.22% when stretched, so d ln m/d ln V is 0.11. The net moment doesn't change.", "The remaining notes are on the crystal's structure and ground state.", "The magnetic order is undecided, since a rougher run with opposed spins, which are slight within the atomic spheres, ended near or below parallel spins and wasn't followed up.", "The crystal's carriers and moments are those of holes in its anions' p bands. A functional without exact exchange spreads such holes too far, and so can a hybrid on the same symmetric structure. A real crystal would probably trap them, on single anions or in bonds between two, and not be a magnetic metal."]}, "run_times": {"this_property": ["r²SCAN relaxation in a fixed cell, 5 runs (10 atoms, 700 k-points, spin-polarised): from 11 s (2 steps) to 45 s (5 steps) on 16 vCPUs, summing to 1.9 min."]}}